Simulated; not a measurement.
{"formula": "BaPt2", "space_group": "Fd-3m", "property": "surface energy and work function", "of": {"face": "(1 0 0)", "terminations": ["Ba, with 2 Pt at 1.00 Å beneath it as cut", "2 Pt, with Ba at 1.00 Å beneath it as cut"]}, "method": {"name": "r²SCAN on a slab", "program": "dft", "known_error": "In our r²SCAN tests, work functions were 0.2 eV too low on average and up to 0.7 (37 faces of 16 crystals), and five elements' mean surface energies within 21% of measurement; compounds' are untested."}, "notes": ["Those differ slightly, which adds to the error of any difference between the runs, and can by itself fail a check.", "The surface stress is rough: in our test on one face of a metal, it went from 0.8 to 1.9 N/m with the mesh and the thickness.", "The cut breaks 31.3 Ba–Pt (3.31 Å), 12.5 Pt–Pt (2.82 Å) and 6.3 Ba–Ba (3.46 Å) bonds per nm², for the two new faces together.", "The slab's two sides differ, so its energy and stress are their means, and any pair of numbers is in the order of the terminations.", "The slab is bare and stoichiometric. A learned potential (PET-OMat) chose its cut and starting positions, from which r²SCAN relaxed it, with its middle held. A reconstruction may have been missed, and no other thickness was tried.", "The values leave out spin–orbit coupling."], "values": {"mean_surface_energy_J_per_m2": 1.07, "work_function_eV": [1.93, 3.77], "mean_tensile_surface_stress_averaged_over_directions_N_per_m": 1.8, "outer_atoms_move_out_from_slab_middle_A": [{"Ba": 0.09}, {"Pt": -0.3}]}, "structure": {"origin_choice": 2, "cell": {"a": 7.99}, "sites": [["Ba", "8a", 0.125, 0.125, 0.125], ["Pt", "16d", 0.5, 0.5, 0.5]], "relaxed_in": "r²SCAN", "starting_structure": "a calculated one from the Materials Project", "slab": {"atoms": 24, "thickness_A": 16.0, "surface_cell": {"a": 5.65, "b": 5.65, "gamma": 90.0}}}, "ground_state": {"method": "r²SCAN", "program": "dft", "energy_above_hull_meV_per_atom": 0, "magnetic_order": "none"}, "notes_on_the_results": {"notes": ["Another cut of this face gives 0.94 J/m²."]}, "run_times": {"this_property": ["The learned potential PET-OMat, first guess at the structure, which DFT may not use (6 atoms): 9 s on 4 vCPUs (Intel Xeon).", "The learned potential PET-OMat, screening and relaxations of candidate slabs, 3 runs (at most 112 atoms): from 42 s (1 face) to 3.2 min (7 faces) on 16 vCPUs (AMD EPYC), summing to 4.6 min.", "r²SCAN relaxation in a fixed cell (18 atoms, 49 k-points, cell with vacuum, 4 steps): 80 s on 16 vCPUs (Intel Xeon).", "r²SCAN single point, 8 runs: from 18 s (18 atoms, 100 k-points, cell with vacuum) to 65 s (30 atoms, 70 k-points, cell with vacuum) on 16 vCPUs (AMD EPYC), summing to 5.4 min.", "r²SCAN single point, 4 runs: from 39 s (6 atoms, 1,500 k-points) to 2.5 min (12 atoms, 900 k-points) on 4 vCPUs, summing to 5.2 min.", "r²SCAN single point (48 atoms, 50 k-points, cell with vacuum): 4 s on one H100 GPU.", "r²SCAN relaxation in a fixed cell, 6 runs (cell with vacuum): from 37 s (48 atoms, 25 k-points, 4 steps) to 83 s (48 atoms, 28 k-points, 5 steps) on 16 vCPUs (AMD EPYC), summing to 5.6 min.", "Together these used 4.9 vCPU-hours and 4 s of an H100.", "These runs were for 7 cuts of its faces together."]}}